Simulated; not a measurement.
{"formula": "Pd4GaAl3", "space_group": "R-3m", "property": "plasma frequency and Fermi velocity", "method": {"name": "r²SCAN", "program": "The DFT code and BoltzTraP2 26.3.1", "known_error": "In our tests on 28 metals, its plasma frequencies missed the measured ones by 13% in the median and were mostly too high, most of all in the magnets Fe and FeSn, at 1.7 and 2.6 times the measured."}, "notes": ["BoltzTraP2 interpolated the bands from 1248 irreducible k-points. The sums over the Fermi surface are at 300 K, without spin–orbit coupling. The plasma frequency is Drude's, unscreened. All electrons are taken to have one mean free path λ, which isn't calculated. Correlations that make electrons heavier are left out."], "values": {"plasma_frequency_eV": 7.92, "rms_fermi_velocity_1e5_m_per_s": 10.8, "resistivity_times_mean_free_path_1e-16_ohm_m2": 8.6, "lowest_plasma_frequency_eV": 7.74, "highest_plasma_frequency_eV": 8.01, "resistivity_times_mean_free_path_along_best_axis_1e-16_ohm_m2": 8.39, "resistivity_times_mean_free_path_along_worst_axis_1e-16_ohm_m2": 9.04}, "structure": {"cell": {"a": 4.319, "c": 21.175}, "sites": [["Pd", "6c", 0, 0, 0.1257], ["Pd", "6c", 0, 0, 0.3758], ["Ga", "3a", 0, 0, 0], ["Al", "3b", 0, 0, 0.5], ["Al", "6c", 0, 0, 0.2495]], "relaxed_in": "r²SCAN", "starting_structure": "a calculated one from the Alexandria database"}, "ground_state": {"method": "r²SCAN", "program": "dft", "energy_above_hull_meV_per_atom": 51, "magnetic_order": "none"}, "notes_on_the_results": {"notes": ["The plasma frequency is 8.01 eV in the ab plane and 7.74 along c, with a root mean square of 7.92. On their own k-mesh, these sums have 0.30 states per eV and atom at the Fermi level.", "The resistivity times λ is 8.39 × 10⁻¹⁶ Ω m² in the ab plane and 9.04 along c, with a harmonic mean of 8.60.", "The remaining notes are on the crystal's structure and ground state.", "Another structure of this formula, one from OQMD in space group R3, lies 49 meV per atom below the crystal."]}, "run_times": {"this_property": ["r²SCAN single point with band energies (8 atoms, 500 k-points, bands at 98 k-points): 24 s on 4 vCPUs (Intel Xeon).", "r²SCAN single point with band energies, 6 runs (8 atoms, 500 k-points): from 5 s (bands at 213 k-points) to 34 s (bands at 1,248 k-points) on 16 vCPUs, summing to 92 s.", "BoltzTraP2, band interpolation and Boltzmann transport, 4 runs (8 atoms, 5 bands): from 21 s (98 irreducible k-points) to 32 s (1,248 irreducible k-points) on 4 vCPUs (AMD EPYC), summing to 97 s.", "Together these used 33 vCPU-minutes."]}}